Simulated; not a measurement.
{"formula": "BaZnSb2", "space_group": "I4/mmm", "property": "optical response and colour of a metal", "method": {"name": "r²SCAN+rVV10", "program": "dft", "known_error": "In our tests on 21 metals, its reflectance near 633 nm missed the measured one by 4 percentage points in the median, but by 19 to 28 in copper, TiN and AuAl₂, and in an earlier test by 38 in VN."}, "notes": ["The spectrum is that of independent particles, without local fields or spin–orbit coupling. The free electrons' damping isn't calculated, but taken as 0.1 eV. The transitions between bands are smeared by 0.1 eV, and their lifetimes, which would smooth peaks and dips, are left out.", "A reflectance is a flat surface's at normal incidence, and the colour is that of its mirror reflection in daylight. They and ε are means over polarisations. The film is free-standing and has that mean ε, and the sunlight is AM1.5G. The sphere is far smaller than the wavelength, and a value for a range is a mean over photon energy. The dip is the lowest clear local minimum from 390 to 750 nm, and its place is only rough.", "The lowest plasmon is taken as the first energy at which ε₁ rises through zero with an ε₂ under 2, or under 5 if that zero is sharp. The strongest peak of energy loss can lie far higher. Over 8 eV ε₁ often grazes zero, so the plasmon can be many eV wide, and another zero could have counted. Its energy hasn't been tested against measurement."], "structure": {"cell": {"a": 4.446, "c": 24.06}, "sites": [["Ba", "4e", 0, 0, 0.1164], ["Zn", "4d", 0, 0.5, 0.25], ["Sb", "4c", 0, 0.5, 0], ["Sb", "4e", 0, 0, 0.3168]], "relaxed_in": "r²SCAN+rVV10", "starting_structure": "a calculated one from the Materials Project"}, "values": {"unscreened_plasma_energy_of_free_electrons_eV": 3.46, "least_unscreened_plasma_energy_over_polarisations_eV": 0.72, "polarisation_of_plasmon_and_onset": "across c", "lowest_plasmon_eV": 11.79, "interband_onset_eV": null, "reflectance_percent": {"450 nm": 44, "550 nm": 31, "633 nm": 27, "650 nm": 27}, "permittivity_at_633_nm": {"ε1": 7.3, "ε2": 5.0}, "dip_in_reflectance": {"wavelength_nm": 670, "reflectance_percent": 27}, "interband_ε2": {"0.5 eV": 16, "0.75 eV": 12, "1 eV": 7.1, "1.25 eV": 3.4, "1.5 eV": 3.3, "2 eV": 5.0, "3 eV": 19, "5 eV": 9.5}, "colour_CIELAB": {"L*": 62, "a*": 2, "b*": -16, "C*": 16}, "sunlight_absorbed_by_an_opaque_piece_percent": 54, "daylight_through_a_10_nm_film_percent": 51, "width_of_hyperbolic_range_eV": 1.14, "absorption_of_a_small_sphere_in_water_um2_per_um3": {"400 to 700 nm": 8.5, "700 to 1350 nm": 11}, "mean_interband_ε2_from_800_to_2500_nm": 7.7}, "ground_state": {"method": "r²SCAN+rVV10", "program": "dft", "energy_above_hull_meV_per_atom": 7, "magnetic_order": "none"}, "notes_on_the_results": {"notes": ["The free electrons' plasma energy is 3.46 eV (4.2 across c and 0.7 along c). The plasmon is given for light polarised across c, where the crystal conducts best. That polarisation's ε₁ first rises through zero at 1.68 eV, but with an ε₂ of 4.5 that is too damped to count as a plasmon. With such a loss a zero counts only if its width is under a fifth of its energy, and this one's width is 0.48 eV. The lowest zero that is sharp, or has little loss, is the plasmon at 11.79 eV.", "Up to 8 eV, the mean ε₂ of the transitions between bands has a local peak of 20 at 3.0 eV. For light polarised across c, the ε₂ of the transitions between bands is already over 1 at 0.3 eV, the lowest energy that is looked at, so no onset is given. A clear window, in which it stays under 1 just above the plasmon, is looked for only where the plasmon lies under 5 eV.", "At 633 nm, by axis, ε is 4.0 + 4.9i across c and 14 + 5.2i along c. Depending on the polarisation, it reflects 24% across c and 35% along c, a contrast of 12 points by the unrounded values.", "Between 0.5 and 5 eV, a small sphere of it in water absorbs with its most prominent peak at 1.53 eV, where its cross-section for each volume is 24 μm² per μm³ and ε is −3.0 + 4.5i for the polarisation that absorbs most. By 5 eV that cross-section has risen further, to 56. The sphere's plasmon needs ε₁ near −3.5 and a small ε₂.", "From 0.32 eV to 1.46 eV the crystal is hyperbolic: ε₁ is negative for one polarisation and positive for another, and in both larger in size than ε₂. The loss matters least at 0.54 eV, where ε is −92 + 30i across c and 8.6 + 2.9i along c. Its lower end is set by the positive ε₁, and just beyond it ε is 6.2 + 6.3i along c. Its upper end is set by the negative ε₁, and just beyond it ε is −4.4 + 4.6i across c.", "The remaining notes are on the crystal's structure and ground state.", "The crystal lies 7 meV per atom above another structure of this formula, one built by analogy in space group Pnma.", "Spin–orbit coupling takes the ground state's density of states at the Fermi level from 0.13 to 0.16 per eV per atom."]}, "run_times": {"this_property": ["r²SCAN+rVV10 single point with independent-particle optics (8 atoms, 256 k-points, 128-point k-mesh for the optics, 128 bands, k·p interpolation between the k-points): 71 s on 4 vCPUs (AMD EPYC)."]}}